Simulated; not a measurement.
{"formula": "Ga2Te3", "space_group": "Cc", "property": "point defect", "of": {"defect": "F on Te's site", "site": ["Te", "4a", 0.1275, 0.4176, 0.3581]}, "method": {"name": "HSE06 supercell at one k-point, with the atoms held where r²SCAN+rVV10 left them after a search in PBEsol, and corrected for its size", "program": "VASP 6.6.1, with our DFT code for the band gap and the permittivities, and pydefect 0.10.1 for the correction", "known_error": "Twenty donors' levels were 0.13 eV from measured ones on average, but the eight deeper than 0.1 eV were 0.3 off and the worst 1.2."}, "notes": ["Charges from +1 to −1 were calculated, in a supercell of 50 atoms whose images lie 11.7 Å apart. There, at one mean-value k-point, away from Γ, VASP relaxed 13 defect structures with PBEsol, and then, with r²SCAN+rVV10, the best at each charge that the defect held. A relaxation stops, often at its first step in the second functional, once it is predicted to gain under 4 meV more in the first or 8 meV in the second, and that gain is counted. One that runs out of steps may have up to 50 meV left. The size correction (after Kumagai and Oba) uses a static permittivity of 12.0 to 15.3 by axis. Of three sites it is on the one that is lowest at a charge of +1, by 0.70 and 1.11 eV in PBEsol. Its other charges were started only there, and on another site its levels may differ.", "Only the nearest neighbours are listed, so longer bonds may be left out.", "The remaining notes are on the crystal's structure and ground state.", "Without spin–orbit coupling, a narrow gap in r²SCAN+rVV10 of a compound of Sb, Te, Hg or Tl can be too wide as well as too narrow.", "With spin–orbit coupling a gap in r²SCAN+rVV10 is usually too narrow, so it needn't be nearer the real one than the gap without."], "values": {"host_band_gap_eV": 1.35, "stable_charges": [1, -1], "transition_levels": [{"charges": "+1/-1", "above_valence_band_eV": 0.65, "below_conduction_band_eV": 0.7}]}, "structure": {"cell": {"a": 7.231, "b": 12.634, "c": 7.21, "beta": 108.83}, "sites": [["Ga", "4a", 0, 0.0866, 0], ["Ga", "4a", 0.0283, 0.2497, 0.5032], ["Te", "4a", 0.1275, 0.4176, 0.3581], ["Te", "4a", 0.1384, 0.2637, 0.8915], ["Te", "4a", 0.1697, 0.0772, 0.3873]], "relaxed_in": "r²SCAN+rVV10", "starting_structure": "a calculated one from the Materials Project"}, "ground_state": {"method": "r²SCAN+rVV10", "program": "our DFT code", "energy_above_hull_meV_per_atom": 0, "magnetic_order": "none"}, "notes_on_the_results": {"notes": ["VASP then ran HSE06 on three of the defect's structures and on the perfect cell, with the atoms held. Those are the states that were stable in r²SCAN or might become so, and the hybrid hasn't tested any other charge. The valence-band top is the perfect cell's highest level, moved by r²SCAN's step from its k-point to the true top, and the gap of 1.3 eV is HSE06's by our DFT code. These values leave out spin–orbit coupling, which narrows the ground state's gap by 0.16 eV.", "As the Fermi level rises through the gap, the defect's charge goes from +1 to −1. (+1/−1) lies 0.65 eV above the valence-band top and 0.70 eV below the conduction-band bottom. It takes more than one electron at once (negative U), and there the charge 0 lies 0.16 eV higher.", "Counting from the valence-band top, the study from r²SCAN+rVV10's energies, in the same gap, has (+1/−1) at 0.57 eV.", "At a charge of +1, it has 2 Ga at 1.97 to 2.01 Å, where Te had 2 Ga at 2.56 Å, and lies 1.1 Å off the site. At a charge of −1, it has 2 Ga at 1.84 to 2.34 Å, where Te had 2 Ga at 2.56 Å, and lies 1.1 Å off the site, and one Ga atom has moved 1.0 Å towards the defect's site."]}, "run_times": {"this_property": ["Our DFT code, r²SCAN single point, 2 runs (10 atoms): 14 s (36 k-points) and 27 s (5×5×5 k-mesh) on 4 vCPUs (AMD EPYC).", "Our DFT code, r²SCAN single point with band energies (10 atoms, 36 k-points, bands at 79 k-points): 18 s on 16 vCPUs (AMD EPYC).", "Our DFT code, r²SCAN single point with band energies, 3 runs (10 atoms): from 18 s (4×4×4 k-mesh, bands at 4 k-points) to 26 s (36 k-points, bands at 46 k-points) on 4 vCPUs (AMD EPYC), summing to 68 s.", "Our DFT code, HSE06 single point with band energies (10 atoms, 60 k-points, bands at 5 k-points): 5.0 min on 16 vCPUs (AMD EPYC).", "Our DFT code, r²SCAN DFPT Γ-point phonons, permittivity and Born charges with their ground state (10 atoms, 80 k-points, 6×6×6 k-mesh for the density and further k-points of its own for the field's response): 3.9 min on 16 vCPUs (AMD EPYC).", "pydefect, finite-size charge corrections, 14 runs: 1 to 3 s each on 4 vCPUs (AMD EPYC), summing to 33 s.", "Its runs, timed or not, include those on the perfect crystal, and the semilocal search for the defect's structures."]}}